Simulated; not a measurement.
{"step": "MoO2(acac)2* → MoO2(acac)* + acac*", "covered_by": "B*, 27 in the cell, or 16.2 a nm²", "abbreviations": {"acac": "acetylacetonate, C5H7O2"}, "face": "Mo(321)", "about": "Part of a network of reactions for the thermal atomic layer deposition of Mo on itself. The slab was cut from the crystal at rev-vdW-DF2's lattice (a = 3.149 Å), and is 8.2 Å thick, with its lowest 45% of atoms held. It has narrow (110) terraces, between close-packed steps. In rev-vdW-DF2's tests of this slab with Cl, CO and an adatom, a finer k-mesh than the energies' moved an energy of adsorption by up to 0.02 eV (0.9%), a wider cell (where the site was the same) by 0.010 eV (0.5%), and more held layers by 0.007 eV (0.4%), where the percentages are of those energies' mean size.", "method": "Plane-wave PAW DFT in our DFT code. rev-vdW-DF2 made the structures and vibrations, from starts that learned potentials proposed, and r²SCAN+rVV10, optB88-vdW and RPBE are single points on those structures. optB88-vdW is close kin to rev-vdW-DF2, so their agreement shows little. RPBE has no dispersion, so it binds large fragments too weakly, to the slab and to each other. A star marks what is adsorbed. Energies are electronic, with no zero-point energy unless they say so. PET-MAD ran with D3 dispersion. The slab is Mo99, with its lowest 45 atoms held, in a cell of 1.67 nm² by 30 Å, with a dipole correction. Its k-mesh is 2×2 shifted for structures and 2×2 shifted for energies, which are extrapolated from a Gaussian smearing of 0.2 eV. Each energy had a search for lower electronic states. rev-vdW-DF2's also tested for a magnet, and the other methods have spin only where it found one. In a bond or a structure the slab's atoms are marked (s) and the layer's (l), and z is from the slab's highest atom under the layer alone. Atoms count as bonded within 1.22 times the sum of their covalent radii plus 0.1 Å, and hollows of different stacking aren't told apart. Wavenumbers are with the slab held still, so by the reduced mass the stretch of a bond to one of its atoms is too low, by up to about half where that atom is much the lighter. The layer is held still too, so the stretch of a heavy atom's bond to one of its light atoms can be several times too low. The layer serves as the surface. Its atoms stay near their places in the lowest arrangement found in which all touch the slab, and none of the slab's moves by over about 1.8 Å. Each energy is taken against that layer alone. Whatever the equation names is added to the whole layer. Whether such a layer would form, or last at a process's temperature, isn't tested here. Each reactant and product is at its lowest found, in a cell of its own with the whole layer.", "the_layer_alone_in_rev-vdW-DF2": {"copies_by_their_bonds": {"B to 3 Mo": 16, "B to 4 Mo": 10, "B to 1 Mo": 1}, "contacts_of_bonding_length_between_copies": {"B–B": 43}}, "search": "The learned potential PET-MAD began 64 scans, and refined the lowest. DFT tried 2 of its lowest paths, and a lower one may exist. Moves between sites are taken to be faster than the step.", "known_errors": ["Against 15 barriers of small molecules on Ru, Rh, Ir and NiAl, derived from measurements (three are those of functionals that match molecular beams, one of them RPBE), the mean absolute error was 0.41 eV (46% of the mean size) in rev-vdW-DF2, 0.50 (55%) in r²SCAN+rVV10, 0.35 (39%) in optB88-vdW and 0.16 (18%) in RPBE. On average rev-vdW-DF2 put the 7 from the gas 0.56 eV (77%) too low, the 5 splittings on the surface 0.29 eV (31%) too low and the 3 recombinations 0.28 eV (22%) too high. In rev-vdW-DF2, 29 differences between them of over 0.2 eV (0.87 on average) were 58% off, and 86% had the right sign. So rev-vdW-DF2 missed our pass mark (0.2 eV and 25%, with differences under 50% off and 85% right in sign). RPBE met it. Trends between faces are barely tested. No measured case had a halogen, a precursor or a large ligand, or was on Mo or a silicide.", "In all 26 whole reactions that were checked against tabulated enthalpies (of metal halides, carbonyls and RuO₄), all four methods put the way from the gaseous precursor to the film too far uphill, by a mean 1.6 to 1.9 eV a molecule (47% to 57% of the mean size). Their spread doesn't show this error, and how it's shared among the steps is unknown.", "That check is of clean faces. Among spectators only two values were checked, water's binding among O on Ru and CO's barrier to burning among O on Rh (with 0.44 of a layer, against the measured 0.5), and the mean absolute error was 0.18 eV (20% of the mean size) in rev-vdW-DF2, 0.33 (37%) in r²SCAN+rVV10, 0.18 (21%) in optB88-vdW and 0.27 (30%) in RPBE. These are too few for a pass.", "A lower arrangement may exist. A fragment that is no step's reactant has seldom had such a start.", "Of 161 random states and tops on covered faces, a search twice as long from another seed found one lower by over 0.1 eV for 29 (18%), by 1.12 eV at most, and only a higher one for 25. It found one for 1 of the 2 that had none.", "In 14 random cases with no spin in the narrower cells, VASP's r²SCAN+rVV10 gave the saddles' heights over their two ends within 0.008 eV of this program's on average (1.0% of their mean size), and 0.04 eV at worst."], "outcome": "The top is a saddle that was converged on DFT's forces, with a negative curvature along its mode. DFT relaxations from its two sides gave the structures before and after it. Those could stop at 0.05 eV/Å, so either may be a shelf and no true minimum.", "top_above_the_reactants_eV": {"covered": {"rev-vdW-DF2": 1.43, "r²SCAN+rVV10": 1.92, "optB88-vdW": 1.49, "RPBE": 1.65, "range": "0.49 eV, 30% of their mean size (0.49 eV without RPBE)"}}, "top_above_the_free_molecule_eV": {"covered": {"rev-vdW-DF2": -2.74, "r²SCAN+rVV10": -2.92, "optB88-vdW": -2.85, "RPBE": 0.38, "range": "3.30 eV, 148% of their mean size (0.18 eV without RPBE)", "signs": "differ, but only by RPBE's"}}, "rates": {"about": "By transition-state theory, at kT/h over the highest in free energy of the top and the two sides, with no tunnelling, diffusion or count of equivalent paths. Where two fragments meet, a constant is per site, and is to be multiplied by both coverages. The adsorbate's atoms vibrate harmonically on a rigid slab, with imaginary modes and those under 50 cm⁻¹ raised to that, which understates the entropy of what is loosely bound. They leave out the layer's own vibrations and the entropy of its arrangements. The products apart have no energy here, so no rise to them is counted.", "°C": [200, 300, 400], "forward": {"rev-vdW-DF2_zero_point_change_to_the_top_eV": -0.02, "rev-vdW-DF2_prefactor_over_the_top_at_300_°C_per_s": "2.6e+12", "log10_rate_constant_per_s": {"rev-vdW-DF2": [-2.6, 0.0, 1.8], "r²SCAN+rVV10": [-7.9, -4.3, -1.8], "optB88-vdW": [-3.2, -0.5, 1.4], "RPBE": [-5.0, -2.0, 0.2], "range": [5.3, 4.3, 3.6], "range_without_RPBE": [5.3, 4.3, 3.6]}}, "from_the_gas": {"about": "Of an ideal gas that is trapped at every collision, and then either leaves or takes this step, on 15 sites a nm².", "collisions_per_site_and_s_at_10_Pa": [4500.0, 4100.0, 3700.0], "log10_chance_per_collision": {"rev-vdW-DF2": [0.0, 0.0, 0.0], "r²SCAN+rVV10": [0.0, 0.0, 0.0], "optB88-vdW": [0.0, 0.0, 0.0], "RPBE": [-12.5, -11.7, -11.1], "range": [12.5, 11.7, 11.1], "range_without_RPBE": [0.0, 0.0, 0.0]}}}, "in_rev-vdW-DF2": {"apart": {"MoO2(acac)2*": "Mo to 1 Mo; O to 3 Mo (×2)"}, "along_the_path": {"before": {"eV_against_the_top_on_the_structures_mesh": -0.28, "parting_Mo1–O7_Å": 2.08, "bonded": "Mo to 1 Mo; C to 1 Mo (×2); O to 1 Mo; O to 1 B; O to 3 Mo"}, "top": {"eV_against_the_top_on_the_structures_mesh": 0.0, "parting_Mo1–O7_Å": 2.32, "bonded": "Mo to 2 Mo; C to 1 Mo (×2); O to 1 Mo; O to 1 B; O to 3 Mo"}, "after": {"eV_against_the_top_on_the_structures_mesh": -0.35, "parting_Mo1–O7_Å": 3.42, "bonded": "Mo to 1 B and 3 Mo; C to 1 Mo (×2); O to 1 Mo; O to 1 B; O to 3 Mo"}}, "at_the_top": {"bonds_to_the_slab_Å": {"Mo1–Mo(s)": [2.52, 3.19], "C8–Mo(s)": [2.47], "C10–Mo(s)": [2.38], "O15–Mo(s)": [2.2], "O30–B(l)": [1.42], "O31–Mo(s)": [2.0, 2.06, 2.08]}, "own_bonds_Å": {"C2–C6": 1.51, "Mo1–O7": 2.32, "C6–O7": 1.26, "C6–C8": 1.46, "C8–C10": 1.44, "C10–C11": 1.5, "C10–O15": 1.29, "C16–C20": 1.5, "Mo1–O21": 2.04, "C20–O21": 1.29, "C20–C22": 1.41, "C22–C24": 1.39, "C24–C25": 1.5, "Mo1–O29": 2.01, "C24–O29": 1.3, "Mo1–O30": 1.87, "Mo1–O31": 2.14}, "bader_charge_e": -1.67, "bader_charges_e": {"Mo1": 1.81, "C2": 0.0, "C6": 0.87, "O7": -1.13, "C8": -0.19, "C10": 0.7, "C11": 0.01, "O15": -1.07, "C16": 0.01, "C20": 0.71, "O21": -1.13, "C22": -0.03, "C24": 0.69, "C25": 0.02, "O29": -1.1, "O30": -1.21, "O31": -1.1}, "work_function_eV": {"the_layer_alone": 5.05, "with_it": 4.06}, "wavenumbers_cm-1": "93i 39 46 55 63 68 87 96 104 110 113 130 139 155 160 163 184 192 202 205 224 244 250 278 304 325 375 382 410 445 467 477 481 512 514 529 539 574 610 618 619 645 717 772 830 881 893 931 936 970 983 991 995 1002 1003 1008 1014 1145 1162 1214 1272 1317 1325 1331 1342 1346 1347 1398 1400 1406 1408 1419 1420 1421 1422 1443 1480 1504 1520 2916 2932 2939 2940 2998 2999 3001 3005 3041 3043 3048 3053 3060 3116", "structure_Å": "Mo1 0.00 0.00 2.19; C2 4.14 -0.56 3.60; H3 4.25 -0.53 4.70; H4 5.12 -0.38 3.14; H5 3.78 -1.57 3.33; C6 3.11 0.46 3.19; O7 1.91 0.21 3.49; C8 3.60 1.70 2.60; H9 4.68 1.83 2.66; C10 2.78 2.87 2.81; C11 3.24 4.05 3.61; H12 2.64 4.94 3.39; H13 3.11 3.80 4.67; H14 4.31 4.26 3.44; O15 1.55 2.77 2.43; C16 -3.70 -1.41 4.06; H17 -3.24 -2.38 4.29; H18 -4.31 -1.07 4.91; H19 -4.35 -1.55 3.18; C20 -2.64 -0.42 3.72; O21 -1.64 -0.87 3.03; C22 -2.75 0.93 4.10; H23 -3.65 1.26 4.61; C24 -1.72 1.85 3.90; C25 -1.82 3.29 4.30; H26 -1.79 3.91 3.39; H27 -2.75 3.50 4.85; H28 -0.95 3.57 4.91; O29 -0.58 1.52 3.36; O30 0.76 -1.70 1.99; O31 1.65 0.52 0.93; Mo(s) -2.30 -0.30 -0.01; Mo(s) 0.03 1.17 -0.04; Mo(s) 2.50 2.37 0.49; B(l) 1.24 -2.24 0.78; Mo(s) 2.32 -0.49 -0.73"}}, "notes": ["On the clean face's lowest proposed path DFT found no saddle, as it only falls towards the products, so there is no top to compare.", "MoO2(acac)2* is bound differently on the clean face (Mo to 6 Mo; O to 2 Mo (×3); C to 1 Mo; C to 3 Mo; H to 1 Mo; C to 2 Mo; O to 3 Mo), so the two faces' values are of unlike states."], "doubts": ["Some of these results are doubtful; see the notes after them."], "notes_on_the_results": {"doubts": ["In rev-vdW-DF2 1 of 5 starts of MoO2(acac)2* on the clean face didn't stay as they were. The lowest of those became MoO(acac)2* + O*, 1.25 eV above the given state, which may be short-lived."]}, "run_times": ["a search for a fragment's layers with the learned potential PET-MAD (139 atoms): 2,822 s on 16 vCPUs (AMD EPYC).", "anneals by molecular dynamics, and relaxations with a learned potential, and not DFT (126 atoms): 32 s on one shared H100.", "relaxations with a learned potential, and not DFT (126 atoms): 2 s on one shared H100.", "rev-vdW-DF2 relaxation of a slab in our DFT code, 5 runs (126 atoms): 224 to 859 s each on 16 vCPUs (AMD EPYC, Intel Xeon).", "rev-vdW-DF2 single point on a slab in our DFT code, with a search for lower electronic states, 4 runs (126 to 157 atoms): 75 to 2,832 s each on 16 vCPUs (AMD EPYC, Intel Xeon).", "a search for a fragment's poses with the learned potential PET-MAD (157 atoms): 2,866 s on 16 vCPUs (AMD EPYC).", "a search for a step's saddles with the learned potential PET-MAD (157 atoms): 7,282 s on 16 vCPUs (Intel Xeon).", "rev-vdW-DF2 search for a saddle and its ends in our DFT code, with the learned potential PET-MAD choosing the steps (157 atoms): 5,571 s on 16 vCPUs (Intel Xeon).", "r²SCAN+rVV10 single point on a slab in our DFT code, with a search for lower electronic states, 2 runs (126 to 157 atoms): 427 to 616 s each on 16 vCPUs (AMD EPYC, Intel Xeon).", "optB88-vdW single point on a slab in our DFT code, with a search for lower electronic states, 2 runs (126 to 157 atoms): 98 to 279 s each on 16 vCPUs (AMD EPYC, Intel Xeon).", "RPBE single point on a slab in our DFT code, with a search for lower electronic states, 2 runs (126 to 157 atoms): 78 to 105 s each on 16 vCPUs (AMD EPYC, Intel Xeon).", "rev-vdW-DF2 force constants of an adsorbate by finite differences in our DFT code, 6 runs (157 atoms): 1,366 to 5,203 s each on 16 vCPUs (AMD EPYC, Intel Xeon)."]}